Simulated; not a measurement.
{"formula": "TaMn4Ir", "space_group": "F-43m", "property": "relaxed structure and formation energy", "method": {"name": "r²SCAN", "program": "dft", "known_error": "On magnetic metals in our tests, it missed measured formation enthalpies by 0.08 eV per atom and volumes by 2% on average. Its competing phases and elements may have used any of our builds. Put on one zero, their energies agreed within 0.13 meV per atom in nine of ten, but about one magnetic run in fifty ended in another state."}, "notes": ["A learned potential took the relaxation's first steps, and DFT finished it. No distortion of lower symmetry was looked for, except any that an order of spins or orbitals brings, so the crystal may be unstable against one.", "The values with spin–orbit coupling rest on a further run, with no atom moved and the spins started along c. All the others leave it out.", "The hull is built from a list of measured and predicted phases of these elements, in the same method. Most of those were relaxed by a learned potential and then loosely by DFT, which in a few left the potential's cell as it was.", "In our tests the cohesive energies of 22 transition metals missed by 0.4 eV per atom on average, and a compound carries its elements' errors in proportion.", "The states at the Fermi level are averaged over about 0.1 eV.", "The formation energy is relative to bcc Ta, antiferromagnetic δ-Mn (lower in r²SCAN than its usual form) and fcc Ir.", "Our list of phases has no other structure of this formula, so none was compared.", "r²SCAN can give a metal moments that are too large, or that the real one lacks, and can choose the wrong order."], "caution": "Some of these results are doubtful; see the notes after them.", "values": {"formation_energy_eV_per_atom": -0.111, "energy_above_hull_meV_per_atom": 174, "cohesive_energy_eV_per_atom": 4.78, "band_gap_eV": 0.0, "states_at_fermi_level_per_eV_per_atom": 0.6, "unenhanced_sommerfeld_coefficient_mJ_per_K2_per_mol_of_atoms": 1.42, "density_g_per_cm3": 12.1, "volume_Å3_per_atom": 13.56, "magnetic_order": "antiferromagnetic", "kind_of_order_is_decided_in_this_method": true, "net_moment_μB_per_formula_unit": 0.0, "formation_energy_with_spin_orbit_eV_per_atom": -0.117, "band_gap_with_spin_orbit_eV": 0.0, "states_at_fermi_level_with_spin_orbit_per_eV_per_atom": 0.63, "dimensions_of_bonding": 3, "is_polar": false, "nearest_neighbours_Å": {"Mn–Mn": 2.4, "Mn–Ir": 2.85, "Ta–Mn": 2.86}, "neighbours": {"Ta": "12 Mn at 2.86 Å and 4 Ir at 2.98 Å", "Mn": "6 Mn (3 at 2.40 and 3 at 2.46 Å), 3 Ir at 2.85 Å and 3 Ta at 2.86 Å [icosahedron]", "Ir": "12 Mn at 2.85 Å and 4 Ta at 2.98 Å"}, "lowest_mixture_of_other_formulas": [{"formula": "Mn3Ir", "space_group": "Pm-3m", "share_of_atoms": 0.667, "formation_energy_eV_per_atom": -0.363, "structure_is_by_analogy": true}, {"formula": "TaMn", "space_group": "Pm-3m", "share_of_atoms": 0.333, "formation_energy_eV_per_atom": -0.131, "structure_is_by_analogy": true}], "energy_above_that_mixture_meV_per_atom": 174}, "structure": {"cell": {"a": 6.879}, "sites": [["Ta", "4a", 0, 0, 0], ["Mn", "16e", 0.6234, 0.6234, 0.6234], ["Ir", "4c", 0.25, 0.25, 0.25]], "relaxed_in": "r²SCAN", "before_relaxation": {"source": "a calculated one from the Alexandria database", "space_group": "F-43m", "cell": {"a": 6.691}, "sites": [["Ta", "4a", 0, 0, 0], ["Mn", "16e", 0.6232, 0.6232, 0.6232], ["Ir", "4c", 0.25, 0.25, 0.25]]}}, "notes_on_the_results": {"notes": ["In its magnetic order, a distortion strains the crystal by up to 1.1% and shifts atoms by up to 0.05 Å, which is averaged out in the structure that is given."]}, "run_times": {"relaxation_and_ground_state": ["The learned potential PET-OMat, first guess at the structure, which DFT may not use (6 atoms): 9 s on 4 vCPUs (AMD EPYC).", "r²SCAN single point, 18 runs: from 5 s (6 atoms, 8×8×8 k-mesh, light settings) to 42 s (6 atoms, 1,152 k-points, spin-polarised) on 4 vCPUs (AMD EPYC), summing to 6.1 min.", "r²SCAN single point, 4 runs (12 atoms, spin-polarised): from 12 s (256 k-points, light settings) to 22 s (490 k-points) on 16 vCPUs (AMD EPYC), summing to 64 s.", "r²SCAN relaxation (6 atoms, 8×8×8 k-mesh, spin-polarised, 9 steps): 23 s on 4 vCPUs (AMD EPYC).", "r²SCAN relaxation, 5 runs (spin-polarised): from 14 s (6 atoms, 8×8×8 k-mesh, 7 steps) to 29 s (12 atoms, 256 k-points, 7 steps) on 16 vCPUs (AMD EPYC), summing to 1.7 min.", "r²SCAN single point (6 atoms, 8×8×8 k-mesh, spin-polarised, light settings): 17 s on 4 vCPUs (AMD EPYC).", "r²SCAN single point with band energies (12 atoms, 490 k-points, bands at 149 k-points, spin-polarised): 40 s on 16 vCPUs (AMD EPYC).", "r²SCAN single point with density of states (12 atoms, 108 k-points, 864-point k-mesh for the density of states, spin-polarised): 22 s on 16 vCPUs (AMD EPYC).", "r²SCAN+SOC single point with density of states (12 atoms, 108 k-points, 864-point k-mesh for the density of states): 36 s on 16 vCPUs (AMD EPYC).", "Together these used 98 vCPU-minutes."]}}